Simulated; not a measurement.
{"formula": "IrZn8Ga2", "space_group": "C2/m", "property": "Bader charges", "method": {"name": "r²SCAN, with Bader's analysis of the density", "program": "our DFT code", "known_error": "In our tests on over 100 crystals, our DFT code's and VASP's mean charges of an element differed by 0.01 e in the median, and by about 0.3 e at most, in perchlorates, where our DFT code's match a calculation with all the electrons."}, "notes": ["Sites are numbered by element in the order of the structure's list, and are given only where an element's atoms differ by 0.05 e or more.", "A Bader charge is not an oxidation state: in a salt it's usually smaller, and in an alloy it also counts how the atoms share the space.", "Our own script averages the atoms' charges, and gives any maximum of the density on a bond between two like atoms of a non-metal or metalloid to those atoms.", "Electrons between the atoms, as in an electride, count as an atom's unless the density has a maximum there.", "The values leave out spin–orbit coupling."], "values": {"mean_charges_e": {"Ir": -1.29, "Zn": 0.15, "Ga": 0.05}, "charges_of_unlike_sites_e": {"Zn1": 0.09, "Zn2": 0.25, "Zn3": 0.12}, "mean_basin_volumes_Å3": {"Ir": 20.5, "Zn": 14.4, "Ga": 16.3}}, "structure": {"cell": {"a": 11.787, "b": 5.028, "c": 6.495, "beta": 119.28}, "sites": [["Ir", "2a", 0, 0, 0], ["Zn", "4i", 0.2591, 0, 0.2301], ["Zn", "4i", 0.3939, 0, 0.006], ["Zn", "8j", 0.109, 0.2503, 0.395], ["Ga", "4i", 0.1349, 0, 0.7804]], "relaxed_in": "r²SCAN", "starting_structure": "a calculated one from the Alexandria database"}, "ground_state": {"method": "r²SCAN", "program": "our DFT code", "energy_above_hull_meV_per_atom": 69, "magnetic_order": "none"}, "run_times": {"this_property": ["Our DFT code, r²SCAN single point with Bader charges (11 atoms, 576 k-points): 37 s on 16 vCPUs (AMD EPYC)."]}}